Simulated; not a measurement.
{"formula": "Y4Cu3Ga", "space_group": "Pmm2", "property": "electric field gradients and quadrupole couplings", "method": {"name": "r²SCAN", "program": "dft", "known_error": "In our tests on 74 crystals, none a known magnet or with a U, 83 quadrupole couplings lay typically 10% from the measured ones, but small ones can be far off, and in four salts with nearly degenerate d orbitals Fe's Mössbauer splittings were mostly 1.6 to 3 times too large."}, "notes": ["The gradients are for atoms at rest. Vzz is the tensor's principal value of largest size. A coupling is the size of eQVzz/h, for the isotope's tabulated quadrupole moment Q (Stone, IAEA, INDC(NDS)-0833, 2021). A site's number counts its element's sites in the structure's order.", "The gradients are those of the magnetic state, whose order, uneven filling of the orbitals or slight distortion can give a site a gradient or an asymmetry that the structure's symmetry forbids. Where it makes a site's atoms differ, the largest is given. An NQR line leaves out the hyperfine field of that order, which would split it."], "caution": "Some of these results are doubtful; see the notes after them.", "structure": {"cell": {"a": 3.783, "b": 4.405, "c": 10.644}, "sites": [["Y", "1a", 0, 0, 0], ["Y", "1b", 0, 0.5, 0.297], ["Y", "1c", 0.5, 0, 0.5081], ["Y", "1d", 0.5, 0.5, 0.7803], ["Cu", "1a", 0, 0, 0.7122], ["Cu", "1b", 0, 0.5, 0.5782], ["Cu", "1c", 0.5, 0, 0.2154], ["Ga", "1d", 0.5, 0.5, 0.0734]], "relaxed_in": "r²SCAN", "starting_structure": "a calculated one from the Alexandria database"}, "values": {"sites": {"Y1": {"Vzz_1e21_V_per_m2": 3.67, "asymmetry": 0.61}, "Y2": {"Vzz_1e21_V_per_m2": 0.04, "asymmetry": 0.73}, "Y3": {"Vzz_1e21_V_per_m2": 2.53, "asymmetry": 0.71}, "Y4": {"Vzz_1e21_V_per_m2": 0.79, "asymmetry": 0.73}, "Cu1": {"Vzz_1e21_V_per_m2": -4.86, "asymmetry": 0.63, "Vzz_axis": "along b", "isotope": "63Cu", "quadrupole_coupling_size_MHz": 25.8, "highest_NQR_line_MHz": 13.8}, "Cu2": {"Vzz_1e21_V_per_m2": -5.28, "asymmetry": 0.22, "Vzz_axis": "along b", "isotope": "63Cu", "quadrupole_coupling_size_MHz": 28.1, "highest_NQR_line_MHz": 14.2}, "Cu3": {"Vzz_1e21_V_per_m2": 5.07, "asymmetry": 0.47, "Vzz_axis": "along a", "isotope": "63Cu", "quadrupole_coupling_size_MHz": 27.0, "highest_NQR_line_MHz": 14.0}, "Ga": {"Vzz_1e21_V_per_m2": 6.65, "asymmetry": 0.04, "isotope": "69Ga", "quadrupole_coupling_size_MHz": 27.5, "highest_NQR_line_MHz": 13.7}}}, "ground_state": {"method": "r²SCAN", "program": "dft", "energy_above_hull_meV_per_atom": 38, "magnetic_order": "ferrimagnetic", "kind_of_order_is_decided_in_this_method": false}, "notes_on_the_results": {"notes": ["By Löwdin's projections, Cu1's d orbitals hold 9.69 electrons, and dxy + dx²−y² − (dxz + dyz)/2 − dz² is 0.00, with z along the axis of Vzz; Cu2's d orbitals hold 9.69 electrons, and dxy + dx²−y² − (dxz + dyz)/2 − dz² is 0.00, with z along the axis of Vzz; Cu3's d orbitals hold 9.68 electrons, and dxy + dx²−y² − (dxz + dyz)/2 − dz² is −0.02, with z along the axis of Vzz. These counts move charge from anions to cations, so they compare only between sites with like neighbours, and to about 0.03 electron. A positive imbalance makes Vzz more positive, but uneven p orbitals, which aren't counted, often outweigh it.", "At Y1, Y2, Y3, Y4 and Ga, a coarser mesh of k-points may change the gradient by up to a quarter, or by 0.04 × 10²¹ V/m² where it is small.", "The remaining notes are on the crystal's structure and ground state.", "The magnetic order is undecided, since a rougher run with opposed spins, which are slight within the atomic spheres, ended near or below parallel spins and wasn't followed up. DFT often gives a metal weak moments that the real one lacks, so this one's may not be real."]}, "run_times": {"this_property": ["r²SCAN single point with electric field gradients, 2 runs (8 atoms, spin-polarised): 67 s (1,080 k-points) and 4.9 min (2,244 k-points) on 16 vCPUs.", "r²SCAN single point (8 atoms, 528 k-points, spin-polarised): 91 s on 16 vCPUs (Intel Xeon).", "Together these used 2.0 vCPU-hours."]}}